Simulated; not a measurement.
{"formula": "SiB3", "space_group": "Imma", "property": "point defect", "of": {"defect": "C on Si's site", "site": ["Si", "8i", 0.2315, 0.25, 0.5637]}, "method": {"name": "r²SCAN supercell at one k-point, searched from several starting structures in PBEsol, corrected for its size, and set against HSE06's band edges", "program": "VASP 6.6.1, with our DFT code for the band edges and the permittivity, and pydefect 0.10.1 for the correction", "known_error": "This sort of defect wasn't checked systematically, but donors' levels deeper than 0.1 eV were 0.4 eV from measured ones on average, and anion vacancies' 0.6 eV; formation energies were 0.5 eV off for Schottky and Frenkel pairs, nearly all in halides, and a like calculation of neutral oxygen vacancies was 0.8 eV off."}, "notes": ["The remaining notes are on the crystal's structure and ground state.", "The gap in r²SCAN is typically 20 to 30% too narrow, by our tests."], "caution": "Some of these results are doubtful; see the notes after them.", "values": {"host_band_gap_eV": 2.18, "stable_charges": [0, -1], "transition_levels": [{"charges": "0/-1", "above_valence_band_eV": 1.7, "below_conduction_band_eV": 0.48}], "formation_energy_with_fermi_level_at_valence_band_top_eV": {"0": 2.44, "-1": 4.13, "-2": 6.48}, "formation_energy_with_fermi_level_in_mid_gap_eV": 2.44, "growth_for_these_energies": {"favours_the_defect": "most", "chemical_potentials_from_elements_at_0_K_eV": {"C": -0.52, "Si": -0.08}, "in_equilibrium_with": ["solid B₄C from the Materials Project", "solid SiC from the Materials Project"]}, "unpaired_electrons": {"0": 0, "-1": 1}, "capture_of_a_carrier": {"charge_before": -1, "captures": "hole", "zero_phonon_line_eV": 1.7, "relaxation_energy_eV": 0.36, "mean_phonon_energy_meV": 51, "huang_rhys_factor": 7.1, "classical_barrier_to_nonradiative_capture_eV": 1.22, "emission_peak_if_radiative_eV": 1.33, "emission_width_at_300_K_eV": 0.37}}, "structure": {"cell": {"a": 8.363, "b": 12.555, "c": 6.205}, "sites": [["Si", "8h", 0, 0.1545, 0.0025], ["Si", "8i", 0.2315, 0.25, 0.5637], ["B", "8h", 0, 0.0691, 0.7286], ["B", "8h", 0, 0.0744, 0.2764], ["B", "16j", 0.1107, 0.1126, 0.5027], ["B", "16j", 0.1749, 0.0016, 0.3447]], "relaxed_in": "r²SCAN", "starting_structure": "a calculated one from the Materials Project"}, "ground_state": {"method": "r²SCAN", "program": "our DFT code", "energy_above_hull_meV_per_atom": 0, "magnetic_order": "none"}, "notes_on_the_results": {"notes": ["Charges from +2 to −2 were calculated, in a supercell of 128 atoms whose images lie 10.4 Å apart. There, at one mean-value k-point, away from Γ, VASP relaxed 15 defect structures with PBEsol, and then, with r²SCAN, the best at each charge that the defect held. A relaxation stops, often at its first step in the second functional, once it is predicted to gain under 4 meV more in the first or 8 meV in the second, and that gain is counted. One that runs out of steps may have up to 50 meV left. The size correction (after Kumagai and Oba) uses a static permittivity of 8.9 to 15.3 by axis. Of two sites it is on the one that is lowest at a charge of 0, by 0.53 eV in PBEsol. Its other charges were started only there, and on another site its levels may differ.", "Aligned by the mean electrostatic potential, HSE06's valence-band top lies 0.53 eV below r²SCAN's, and its conduction-band bottom 0.11 eV above r²SCAN's, whose gap is 1.54 eV with the supercell's settings. Unless it is said below, a deep level stays put while those edges move, so its depth changes by that edge's shift.", "At a charge of 0, it has 2 B at 1.77 Å and 1 Si at 1.99 Å, where Si had 2 B at 2.03 Å and 1 Si at 2.33 Å. At a charge of −1, with one unpaired electron and 55% of the atoms' spin on one C and two Si, it has 2 B at 1.69 to 1.79 Å and 1 Si at 1.99 Å, where Si had 2 B at 2.03 Å and 1 Si at 2.33 Å, and lies 0.3 Å off the site.", "At a charge of −1 the defect can capture a hole from the valence-band top, which frees 1.70 eV. The atoms then move, by 3.2 amu^½ Å in mass-weighted distance, and give 0.36 eV to phonons, so the emission peaks at 1.33 eV. By the forces that set off that motion, the phonons' mean energy is 51 meV, and so the Huang–Rhys factor is 7.1. That makes the band 0.32 eV wide at half its height in the cold, and 0.37 eV at 300 K. The two states' parabolas cross 1.2 eV up, which is the classical barrier to capture without light. Any error in HSE06's gap passes into these energies. Stiff modes rule the phonons' mean energy, so the Huang–Rhys factor is a lower bound. In our tests in GaN, this method's emission peaks were 0.15 to 0.9 eV too low.", "At a charge of −2, where it isn't stable, the last carriers may be the band's own, which only so small a cell holds near the defect. An electron that might trap itself beside it wasn't sought. Only the nearest neighbours are listed, so longer bonds may be left out."]}, "run_times": {"this_property": ["Our DFT code, r²SCAN single point (32 atoms, 32 k-points): 9 s on 4 vCPUs (AMD EPYC).", "Our DFT code, HSE06 single point with band energies (32 atoms, 36 k-points, bands at 2 k-points): 71 s on 16 vCPUs (AMD EPYC).", "Our DFT code, r²SCAN single point with band energies (32 atoms, 75 k-points, bands at 4 k-points): 5 s on 16 vCPUs (AMD EPYC).", "Our DFT code, r²SCAN DFPT Γ-point phonons, permittivity and Born charges with their ground state (32 atoms, 72 k-points, further k-points of its own for the field's response): 85 s on 16 vCPUs (AMD EPYC).", "pydefect, finite-size charge corrections, 16 runs: 2 to 3 s each on 4 vCPUs (Intel Xeon), summing to 36 s.", "Its runs, timed or not, include those on the perfect crystal, and any on an element, but not those behind its hull of competing phases."]}}